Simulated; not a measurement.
{"formula": "Ni2Ir", "space_group": "Cmcm", "property": "relaxed structure and formation energy", "method": {"name": "r²SCAN", "program": "dft", "known_error": "On magnetic metals in our tests, it missed measured formation enthalpies by 0.08 eV per atom and volumes by 2% on average. Its competing phases and elements may have used any of our builds. Put on one zero, their energies agreed within 0.13 meV per atom in nine of ten, but about one magnetic run in fifty ended in another state."}, "notes": ["A learned potential took the relaxation's first steps, and DFT finished it. No distortion of lower symmetry was looked for, except any that an order of spins or orbitals brings, so the crystal may be unstable against one.", "The values with spin–orbit coupling rest on a further run, with no atom moved and the spins started along c. All the others leave it out.", "The hull is built from a list of measured and predicted phases of these elements, in the same method. Most of those were relaxed by a learned potential and then loosely by DFT, which in a few left the potential's cell as it was.", "In our tests the cohesive energies of 22 transition metals missed by 0.4 eV per atom on average, and a compound carries its elements' errors in proportion.", "The states at the Fermi level are averaged over about 0.1 eV.", "A label such as Ni1 counts that element's sites, in the structure's order.", "The formation energy is relative to ferromagnetic fcc Ni and fcc Ir.", "r²SCAN can give a metal moments that are too large, or that the real one lacks, and can choose the wrong order."], "values": {"formation_energy_eV_per_atom": 0.078, "energy_above_hull_meV_per_atom": 92, "cohesive_energy_eV_per_atom": 5.4, "band_gap_eV": 0.0, "states_at_fermi_level_per_eV_per_atom": 1.27, "unenhanced_sommerfeld_coefficient_mJ_per_K2_per_mol_of_atoms": 3.0, "density_g_per_cm3": 14.16, "volume_Å3_per_atom": 12.1, "magnetic_order": "ferromagnetic", "kind_of_order_is_decided_in_this_method": true, "net_moment_μB_per_formula_unit": 1.97, "formation_energy_with_spin_orbit_eV_per_atom": 0.071, "band_gap_with_spin_orbit_eV": 0.0, "states_at_fermi_level_with_spin_orbit_per_eV_per_atom": 1.32, "dimensions_of_bonding": 3, "is_polar": false, "nearest_neighbours_Å": {"Ni–Ni": 2.44, "Ni–Ir": 2.56}, "neighbours": {"Ni1": "10 Ni at 2.44 to 2.62 Å and 2 Ir at 2.56 Å [anticuboctahedron]", "Ni2": "8 Ni (2 at 2.44, 4 at 2.59 and 2 at 2.62 Å) and 4 Ir (2 at 2.59 and 2 at 2.63 Å) [anticuboctahedron]", "Ir": "6 Ni (2 at 2.56, 2 at 2.59 and 2 at 2.63 Å) and 6 Ir (4 at 2.61 and 2 at 2.62 Å) [anticuboctahedron]"}, "lowest_mixture_of_other_formulas": [{"formula": "NiIr", "space_group": "I4_1/amd", "share_of_atoms": 0.667, "formation_energy_eV_per_atom": -0.021, "structure_is_from": "Alexandria"}, {"formula": "Ni", "share_of_atoms": 0.333}], "energy_above_that_mixture_meV_per_atom": 92}, "structure": {"cell": {"a": 2.62, "b": 13.086, "c": 4.235}, "sites": [["Ni", "4c", 0, 0.0517, 0.25], ["Ni", "4c", 0, 0.3945, 0.25], ["Ir", "4c", 0, 0.7198, 0.25]], "relaxed_in": "r²SCAN", "before_relaxation": {"source": "a calculated one from the Alexandria database", "space_group": "Cmcm", "cell": {"a": 2.657, "b": 13.212, "c": 4.235}, "sites": [["Ni", "4c", 0, 0.0526, 0.25], ["Ni", "4c", 0, 0.3947, 0.25], ["Ir", "4c", 0, 0.7189, 0.25]]}}, "notes_on_the_results": {"notes": ["Another structure of this formula, one from Alexandria in space group Cmcm too but with its atoms arranged differently, lies 45 meV per atom below the crystal. That structure has a formation energy of 0.033 eV per atom and 11.9 Å³ per atom, and is listed with 6 atoms in its primitive cell. On its own mesh of k-points, that structure's gap is zero in r²SCAN."]}, "run_times": {"relaxation_and_ground_state": ["The learned potential PET-OMat, first guess at the structure, which DFT may not use (6 atoms): 11 s on 4 vCPUs (AMD EPYC).", "r²SCAN single point, 16 runs (6 atoms): from 15 s (120 k-points, spin-polarised) to 62 s (1,260 k-points, spin-polarised) on 4 vCPUs (Intel Xeon), summing to 9.6 min.", "r²SCAN single point, 28 runs (spin-polarised): from 9 s (12 atoms, 375 k-points, light settings) to 65 s (24 atoms, 288 k-points) on 16 vCPUs, summing to 9.5 min.", "r²SCAN relaxation, 4 runs (spin-polarised): from 15 s (12 atoms, 240 k-points, 5 steps) to 37 s (12 atoms, 240 k-points, 6 steps) on 16 vCPUs, summing to 1.8 min.", "r²SCAN single point (6 atoms, 675 k-points, spin-polarised, light settings): 6.5 min on 4 vCPUs (Intel Xeon).", "r²SCAN single point with band energies (6 atoms, 1,152 k-points, bands at 481 k-points, spin-polarised): 26 s on 16 vCPUs (Intel Xeon).", "r²SCAN single point with density of states (6 atoms, 288 k-points, 2,304-point k-mesh for the density of states, spin-polarised): 11 s on 16 vCPUs (Intel Xeon).", "r²SCAN+SOC single point with density of states (6 atoms, 288 k-points, 2,304-point k-mesh for the density of states): 47 s on 16 vCPUs (Intel Xeon).", "Together these used 4.5 vCPU-hours."]}}